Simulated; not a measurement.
{"formula": "ScCo4Au", "space_group": "F-43m", "property": "relaxed structure and formation energy", "method": {"name": "r²SCAN", "program": "dft", "known_error": "On magnetic metals in our tests, it missed measured formation enthalpies by 0.08 eV per atom and volumes by 2% on average. Its competing phases and elements may have used any of our builds. Put on one zero, their energies agreed within 0.13 meV per atom in nine of ten, but about one magnetic run in fifty ended in another state."}, "notes": ["A learned potential took the relaxation's first steps, and DFT finished it. No distortion of lower symmetry was looked for, except any that an order of spins or orbitals brings, so the crystal may be unstable against one.", "The values with spin–orbit coupling rest on a further run, with no atom moved and the spins started along c. All the others leave it out.", "The hull is built from a list of measured and predicted phases of these elements, in the same method. Most of those were relaxed by a learned potential and then loosely by DFT, which in a few left the potential's cell as it was.", "In our tests the cohesive energies of 22 transition metals missed by 0.4 eV per atom on average, and a compound carries its elements' errors in proportion.", "The states at the Fermi level are averaged over about 0.1 eV.", "The formation energy is relative to hcp Sc (ferromagnetic in r²SCAN, unlike the real metal; the moments lower that metal by about 40 meV per Sc atom), ferromagnetic fcc Co (lower in r²SCAN than its usual form) and fcc Au.", "Our list of phases has no other structure of this formula, so none was compared.", "r²SCAN puts the magnetic metals Cr, Fe and Co too low in energy beside many of their compounds, so one that has been made can seem unstable, most of all where that element is among its competing phases. In our tests, the formation energies of CoSb, Co₂P, Zr₂Co, HfCo₂, FeGe, FeSi and Cr₃Si lay about 0.1 to 0.2 eV per atom above measured ones, but those of Pt's alloys with Cr or Fe (CrPt₃, FePt, FePt₃ and Fe₃Pt) lay about as far below.", "r²SCAN can give a metal moments that are too large, or that the real one lacks, and can choose the wrong order."], "values": {"formation_energy_eV_per_atom": -0.183, "energy_above_hull_meV_per_atom": 104, "cohesive_energy_eV_per_atom": 4.58, "band_gap_eV": 0.0, "states_at_fermi_level_per_eV_per_atom": 0.9, "unenhanced_sommerfeld_coefficient_mJ_per_K2_per_mol_of_atoms": 2.13, "density_g_per_cm3": 9.93, "volume_Å3_per_atom": 13.31, "magnetic_order": "ferromagnetic", "kind_of_order_is_decided_in_this_method": true, "net_moment_μB_per_formula_unit": 6.36, "formation_energy_with_spin_orbit_eV_per_atom": -0.192, "band_gap_with_spin_orbit_eV": 0.0, "states_at_fermi_level_with_spin_orbit_per_eV_per_atom": 0.94, "dimensions_of_bonding": 3, "is_polar": false, "nearest_neighbours_Å": {"Co–Co": 2.4, "Sc–Co": 2.83, "Co–Au": 2.84}, "neighbours": {"Sc": "12 Co at 2.83 Å and 4 Au at 2.96 Å", "Co": "6 Co (3 at 2.40 and 3 at 2.43 Å), 3 Sc at 2.83 Å and 3 Au at 2.84 Å [icosahedron]", "Au": "12 Co at 2.84 Å and 4 Sc at 2.96 Å"}, "lowest_mixture_of_other_formulas": [{"formula": "Co", "share_of_atoms": 0.5}, {"formula": "ScAu2", "space_group": "I4/mmm", "share_of_atoms": 0.25, "formation_energy_eV_per_atom": -0.874, "structure_is_from": "the Materials Project"}, {"formula": "ScCo2", "space_group": "Fd-3m", "share_of_atoms": 0.25, "formation_energy_eV_per_atom": -0.275, "structure_is_from": "the Materials Project"}], "energy_above_that_mixture_meV_per_atom": 104}, "structure": {"cell": {"a": 6.836}, "sites": [["Sc", "4a", 0, 0, 0], ["Co", "16e", 0.6259, 0.6259, 0.6259], ["Au", "4c", 0.25, 0.25, 0.25]], "relaxed_in": "r²SCAN", "before_relaxation": {"source": "a calculated one from the Alexandria database", "space_group": "F-43m", "cell": {"a": 6.865}, "sites": [["Sc", "4a", 0, 0, 0], ["Co", "16e", 0.6247, 0.6247, 0.6247], ["Au", "4c", 0.25, 0.25, 0.25]]}}, "notes_on_the_results": {"notes": ["The relaxed crystal is itself among the listed phases, one built by analogy with a form of ScNi₄Au."]}, "run_times": {"relaxation_and_ground_state": ["The learned potential PET-OMat, first guess at the structure, which DFT may not use (6 atoms): 7 s on 4 vCPUs (AMD EPYC).", "r²SCAN single point, 2 runs (6 atoms, spin-polarised): 16 s (5×5×5 k-mesh) and 31 s (432 k-points, light settings) on 4 vCPUs (Intel Xeon).", "r²SCAN relaxation (6 atoms, 8×8×8 k-mesh, spin-polarised, 5 steps): 25 s on 4 vCPUs (Intel Xeon).", "r²SCAN relaxation, 3 runs (spin-polarised): from 10 s (6 atoms, 8×8×8 k-mesh, 6 steps) to 34 s (12 atoms, 256 k-points, 7 steps) on 16 vCPUs, summing to 57 s.", "r²SCAN single point, 10 runs: from 7 s (6 atoms, 432 k-points, light settings) to 79 s (12 atoms, 256 k-points, spin-polarised, light settings) on 4 vCPUs (Intel Xeon), summing to 6.2 min.", "r²SCAN single point (12 atoms, 500 k-points, spin-polarised): 10 s on 16 vCPUs (AMD EPYC).", "r²SCAN single point with band energies (6 atoms, 10×10×10 k-mesh, bands at 108 k-points, spin-polarised): 41 s on 4 vCPUs (Intel Xeon).", "r²SCAN single point with density of states (6 atoms, 6×6×6 k-mesh, 12×12×12 k-mesh for the density of states, spin-polarised): 24 s on 4 vCPUs (Intel Xeon).", "r²SCAN+SOC single point with density of states (6 atoms, 6×6×6 k-mesh, 12×12×12 k-mesh for the density of states): 11 s on 16 vCPUs (AMD EPYC).", "Together these used 55 vCPU-minutes."]}}